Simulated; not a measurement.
{"formula": "Co2Rh3Pt4", "space_group": "C2/m", "property": "magnetic moments under pressure", "method": {"name": "r²SCAN, from cells of slightly less and more volume with the shape and atoms relaxed, at 0 K", "program": "dft", "known_error": "In our tests of r²SCAN on three strongly magnetic metals, the net moment's fall with pressure was within 12% of the measured one in two of them, but three times too small in YFe₂, and in 29 crystals whose d ln m/d ln V was 1 or more, another meta-GGA found no magnetic order in half, and typically differed by a factor of two in the rest."}, "notes": ["The values leave out spin–orbit coupling.", "The remaining notes are on the crystal's structure and ground state.", "r²SCAN puts the magnetic metals Cr, Fe and Co too low in energy beside many of their compounds, so one that has been made can seem unstable, most of all where that element is among its competing phases.", "The magnetic orders were compared without spin–orbit coupling, which is strong on Rh, and can change which is lowest.", "r²SCAN can give a metal moments that are too large, or that the real one lacks, and can choose the wrong order."], "structure": {"cell": {"a": 8.624, "b": 3.855, "c": 8.114, "beta": 109.78}, "sites": [["Co", "4i", 0.3337, 0, 0.7737], ["Rh", "2a", 0, 0, 0], ["Rh", "4i", 0.3283, 0, 0.4464], ["Pt", "4i", 0.0024, 0, 0.6694], ["Pt", "4i", 0.334, 0, 0.1091]], "relaxed_in": "r²SCAN", "starting_structure": "a calculated one from the Alexandria database"}, "values": {"log_moment_slope_with_log_volume": 1.29, "hydrostatic_bulk_modulus_GPa": 233}, "ground_state": {"method": "r²SCAN", "program": "dft", "energy_above_hull_meV_per_atom": 35, "magnetic_order": "ferromagnetic"}, "notes_on_the_results": {"notes": ["With 2% less and more volume (steps of 0.02 in ln V), and the shape and atoms relaxed, in the same magnetic order, the pressure changes by +4.89 and −4.42 GPa, which is a bulk modulus of 233 GPa. Each 1% of volume changes a by 0.35%, b by 0.39% and c by 0.31%, and the angles too.", "The integral of the spin density's size, which is 1.04 μB per atom, changes by −2.68% when squeezed and by +2.48% when stretched, so d ln m/d ln V is 1.29. The net moment changes by −0.228 and +0.210 μB per formula unit."]}, "run_times": {"this_property": ["r²SCAN relaxation in a fixed cell, 9 runs (9 atoms, 675 k-points, spin-polarised): from 22 s (2 steps) to 95 s (4 steps) on 16 vCPUs, summing to 7.7 min."]}}